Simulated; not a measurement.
{"film": "amorphous Ga₂O₃", "defect": "an oxygen vacancy", "method": "Plane-wave PAW DFT in VASP 6.6.1, with the potentials In_d, Ga_d_GW, Zn, O and H, at 450 eV, in a periodic amorphous cell of about 72 metal atoms, made self-consistent at the one k-point (¼, ¼, ¼). Each run begins with a rough one in PBEsol, which in a charged cell gives a BRMIX warning, as it starts from neutral atoms. Every run is a single point at a structure that r²SCAN relaxed in our DFT code, in a cell that a learned potential had quenched. A defect's structure is a minimum from a search about one site. It needn't be the lowest there, nor its charge the stable one. The cell has one defect for about 100 O, and a uniform background cancels any charge. Its O are matched to the perfect film's by the least movement, which also names any vacant site, and a distance from the defect is from the nearest of that site and its H. r²SCAN and LAK are meta-GGAs, and HSE06 is a screened hybrid. A shift is a core electron's binding energy, as XPS sees it, less its element's mean in the perfect cell. An initial-state shift has no hole, and is that of the depth of r²SCAN's 1s level, for the metals too. A shift with the hole comes from the cost in total energy of taking an electron from one atom's O 1s, In 3d, Ga 2p or Zn 2p shell and out of the cell, while the valence electrons relax, without spin, and the atoms and the other core electrons are held. That cost less the 1s level's depth is set against its mean over eight O, or two atoms of that metal, drawn at random from the perfect cell, and the difference is added to the initial-state shift. A defect's cell is aligned with the perfect one on the levels of the half of the atoms that lie furthest from the defect. The atoms described are any hydroxyl's O, the nearest metal to any H on metal and, where electrons are trapped, the nearby metal or pair of metals whose spheres gain most s electrons in r²SCAN. Beside an H, those must also match the metals that hold the electrons in our DFT code. If that leaves no O or no metal, the most changed one is added, which is that within 4 Å whose 1s level the defect moves most, up or down. In, Ga and Zn count as bonded to O within 2.65, 2.35 and 2.5 Å, and to H within 2.45, 2.2 and 2.25, and H to O within 1.3. Sites with no such form, which can be most of them, give no value. Two sites that lead to one form count once, and a quantity is over those that have it in all its methods.", "film's_making": "The film is modelled by 8 cubic, periodic and stoichiometric cells of 180 atoms, with no surface and no hydrogen of their own. A learned potential cooled each from a melt, at 10 K/ps from 1,900 to 700 K, at no pressure. r²SCAN relaxed the cells to zero pressure, though a cube keeps a shear stress of about 1 GPa, and aged them: it put a vacancy (neutral, and +2) or a proton at each O, or a hydride beside each metal atom, relaxed, undid that and relaxed again, and kept any form that was over 0.04 eV lower with no O–O or metal–metal bond. A wider search can still find lower ones. A sputtered or ALD film isn't made so, and its structure may differ.", "known_errors": "An initial-state shift can have the wrong sign beside a defect: in our first 450 or so defects, r²SCAN's hole added 0.4 to 1.0 eV at a hydroxyl, and took 0.3 to 1.0 eV from a metal with trapped electrons, 0.2 ± 0.1 from a hydride's metal and 0.1 ± 0.2 from an O beside a vacancy. Beside a charged defect that was alone, with no free carriers, the shifts would be roughly 0.2 eV higher for each positive charge and lower for each negative one, which can be 100% of them, and that isn't added. The few drawn atoms leave the zero of the shifts with a hole unsure by about 0.04 eV, or 8% of a shift of 0.5 eV. In five defects' cells, a cutoff of 600 eV or four k-points moved r²SCAN's shifts by at most 0.01 eV, or 2% of their mean size. Between gases, such shifts were within about 5% of those of PySCF with all electrons, though each metal had only two or three gases. No larger cell was tried, and no second code has repeated a film.", "lab_check": "Against hydroxyls' measured O 1s shifts in eight crystalline hydroxides and oxyhydroxides, r²SCAN's were 14% (0.16 eV) off on average, mostly too small, which passes our bar of 25%. LAK's and HSE06's were 12% off. In amorphous InGaZnO₄, ZnGa₂O₄ and ZnAl₂O₄, seven separations of O 1s from a metal's line, less the same in that metal's own oxide, were 92% (0.23 eV) off in r²SCAN, which misses that bar, though the sources themselves scatter by 0.1 to 0.3 eV. The shifts of metal–metal bonds in GaSe and InSe had the right sign and were 33% too small, but are too few for a test. No shift at a vacancy or a hydride was checked.", "summary_of": "XPS shifts", "density_g/cm³": 5.26, "cells": 8, "the Ga 2p shift of a metal with a share of the trapped electrons at charge 0, with the hole, in eV": {"values": 60, "how_many_of_those_are_of_a_form_that": {"leaves a lasting rearrangement of the film": 12, "lies over another that a wider search found at its site": 2}, "mean": {"r²SCAN": -0.35, "LAK": -0.37, "HSE06": -0.39}, "standard_deviation": {"r²SCAN": 0.3, "LAK": 0.31, "HSE06": 0.32}, "least": {"r²SCAN": -0.96, "LAK": -0.96, "HSE06": -1.01}, "most": {"r²SCAN": 0.24, "LAK": 0.29, "HSE06": 0.23}, "mean_by_the_atom's_neighbours,_or_for_a_hydroxyl's_H_by_its_O's": {"3 O (41 values)": {"r²SCAN": -0.31, "LAK": -0.32, "HSE06": -0.34}, "4 O (17 values)": {"r²SCAN": -0.44, "LAK": -0.45, "HSE06": -0.48}}}, "the Ga 2p shift of the most changed metal within 4 Å at charge +2, with the hole, in eV": {"values": 39, "how_many_of_those_are_of_a_form_that": {"lies over another that a wider search found at its site": 10, "leaves a lasting rearrangement of the film": 15, "relaxes to another structure in HSE06": 2}, "mean": {"r²SCAN": 0.45, "LAK": 0.45, "HSE06": 0.48}, "standard_deviation": {"r²SCAN": 0.39, "LAK": 0.39, "HSE06": 0.41}, "least": {"r²SCAN": -0.83, "LAK": -0.8, "HSE06": -0.87}, "mean_by_the_atom's_neighbours,_or_for_a_hydroxyl's_H_by_its_O's": {"4 O (24 values)": {"r²SCAN": 0.56, "LAK": 0.55, "HSE06": 0.59}, "5 O (14 values)": {"r²SCAN": 0.35, "LAK": 0.38, "HSE06": 0.37}}}, "the O 1s shift of the most changed O within 4 Å at charge +2, with the hole, in eV": {"values": 39, "how_many_of_those_are_of_a_form_that": {"lies over another that a wider search found at its site": 10, "leaves a lasting rearrangement of the film": 15, "relaxes to another structure in HSE06": 2}, "mean": {"r²SCAN": 0.34, "LAK": 0.35, "HSE06": 0.35}, "standard_deviation": {"r²SCAN": 0.48, "LAK": 0.48, "HSE06": 0.5}, "least": {"r²SCAN": -1.15, "LAK": -1.13, "HSE06": -1.19}, "most": {"r²SCAN": 1.13, "LAK": 1.15, "HSE06": 1.18}, "mean_by_the_atom's_neighbours,_or_for_a_hydroxyl's_H_by_its_O's": {"Ga3 (34 values)": {"r²SCAN": 0.41, "LAK": 0.43, "HSE06": 0.43}, "Ga4 (3 values)": {"r²SCAN": 0.34, "LAK": 0.35, "HSE06": 0.36}}}, "the O 1s shift of the most changed O within 4 Å at charge 0, with the hole, in eV": {"values": 33, "how_many_of_those_are_of_a_form_that": {"leaves a lasting rearrangement of the film": 6, "lies over another that a wider search found at its site": 1}, "mean": {"r²SCAN": 0.05, "LAK": 0.04, "HSE06": 0.04}, "standard_deviation": {"r²SCAN": 0.5, "LAK": 0.51, "HSE06": 0.52}, "least": {"r²SCAN": -0.9, "LAK": -0.89, "HSE06": -0.94}, "most": {"r²SCAN": 0.74, "LAK": 0.75, "HSE06": 0.78}, "mean_by_the_atom's_neighbours,_or_for_a_hydroxyl's_H_by_its_O's": {"Ga3 (28 values)": {"r²SCAN": 0.07, "LAK": 0.07, "HSE06": 0.07}, "Ga4 (3 values)": {"r²SCAN": 0.44, "LAK": 0.43, "HSE06": 0.46}}}, "the change from the perfect film in the mean initial-state shift of the O within 4 Å of the defect at charge +2, in eV": {"values": 39, "how_many_of_those_are_of_a_form_that": {"lies over another that a wider search found at its site": 10, "leaves a lasting rearrangement of the film": 15, "relaxes to another structure in HSE06": 2}, "mean": {"r²SCAN": 0.25}, "standard_deviation": {"r²SCAN": 0.17}, "least": {"r²SCAN": -0.11}, "most": {"r²SCAN": 0.64}}, "the change from the perfect film in the mean initial-state shift of the O within 4 Å of the defect at charge 0, in eV": {"values": 33, "how_many_of_those_are_of_a_form_that": {"leaves a lasting rearrangement of the film": 6, "lies over another that a wider search found at its site": 1}, "mean": {"r²SCAN": 0.01}, "standard_deviation": {"r²SCAN": 0.09}, "least": {"r²SCAN": -0.22}, "most": {"r²SCAN": 0.15}}, "the change from the perfect film in the number of the cell's O with an initial-state shift of over +0.8 eV at charge +2": {"values": 39, "how_many_of_those_are_of_a_form_that": {"lies over another that a wider search found at its site": 10, "leaves a lasting rearrangement of the film": 15, "relaxes to another structure in HSE06": 2}, "mean": {"r²SCAN": 1.95}, "standard_deviation": {"r²SCAN": 2.06}, "least": {"r²SCAN": -2.0}, "most": {"r²SCAN": 6.0}}, "the change from the perfect film in the number of the cell's O with an initial-state shift of over +0.8 eV at charge 0": {"values": 33, "how_many_of_those_are_of_a_form_that": {"leaves a lasting rearrangement of the film": 6, "lies over another that a wider search found at its site": 1}, "mean": {"r²SCAN": 0.27}, "standard_deviation": {"r²SCAN": 0.98}, "least": {"r²SCAN": -2.0}, "most": {"r²SCAN": 2.0}}}